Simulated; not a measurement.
{"series": "Selective deposition: each precursor on amorphous WO₃ with 4.1 OH per nm² (a model of tungsten's native oxide)", "what_changes": "the precursor", "about": "These values are gathered from the members' own records, and the series may have further members that aren't given here. A pair of members is compared in the methods that have both. The methods disagree on it if two put it in opposite orders, each by more than any stated margin, and it's otherwise too close to tell if one is within that margin. Signs are counted likewise. A percentage is null where the mean size is within the margin. Agreement between methods doesn't show that they're right.", "quantities": [{"quantity": "the whole molecule's adsorption energy, in eV", "methods_and_checks": ["Plane-wave PAW DFT on slabs in the DFT code. Learned potentials proposed the structures, r²SCAN+rVV10 converged them, and any other method is a single point on those. Energies have no zero-point terms. The fastest of the searched reactions is taken for each member, by transition-state theory at 250 °C and 10 Pa, so its sort can change along the series. No rate can exceed the gas's collisions with a site. A star marks what is bound to the surface, and an amorphous face is one small patch, whose sites may not be typical. A product can fall back until its by-product leaves, or until a further step uses it up, which is assumed to take a second. An H atom that splits off an arriving molecule on a metal is assumed not to return. This method's transition states missed our check against measurements: r²SCAN+rVV10 put 18 of 19, mostly of small molecules on silicon and metals, lower against the gas than experiments do, and was off by 0.38 eV on average (76% of their mean size, or 3.7 decades in a rate at 250 °C), and rev-vdW-DF2 by 0.30 eV (59%). A second check judged r²SCAN+rVV10's mean errors by pass marks that we fixed beforehand. Its measurements are mostly of small molecules, and its desorptions mostly of weakly bound ones, near 200 K. The 55 free-energy barriers to desorption from metals were 22% off, mostly too high, which passes, but is no better than guessing one value for all (rev-vdW-DF2 was 30% off, mostly too low, and misses). Without Au and Ag r²SCAN+rVV10's error is 32%, which would miss. The 31 on bare oxides and graphite were 18% off, which passes (rev-vdW-DF2 was 29% off, and misses). The 20 prefactors of desorption were 1.5 decades off, mostly too high, which only just passes, but is no better than guessing one value for all. The 16 free-energy barriers to a first reaction on metals were 26% off, mostly too low, which misses (rev-vdW-DF2 was 26% off, mostly too low, and misses). The 14 free-energy barriers to a layer's decomposition on metals were 51% off, mostly too high, which misses, and is no better than guessing one value for all (rev-vdW-DF2 was 50% off, and misses). The worst was four times too high, in a perfect layer that left its fragments no free site, and 3 more layers gave no value. The 10 chances that a precursor reacts at a collision were 4.2 decades off, too high in 8, which misses, and is no better than guessing one value for all (rev-vdW-DF2 was 4.0 decades off, too high in 8, and misses). About half of those references are our estimates from the dose that saturates a face, whereas the calculation is for its best site. The 12 chances that H₂ or CH₄ reacts at a collision with a metal were 1.6 decades off, too high in 12, which passes (rev-vdW-DF2 was 1.0 decades off, too high in 10, and passes). The 43 full layers' densities were 27% off, which misses. On metals the outcome was right for 42 of 43 molecules that react on heating, and 18 of 27 that leave whole, which misses. Another 5 of its slowest cases hadn't ended. No rate was checked for a precursor of Mo, Ru or Hf, on a native oxide, or for any precursor on a layer. These are calculated steps on ideal slabs, and no forecast of whether or where a film grows, even where the methods agree. A rule that we built on such steps called 22 of 50 published cases of selective deposition rightly (44%), where always saying “no selectivity” gets 25."], "members": [{"member": "Hf(MeCp)₂Me(OMe) [methoxo(methyl)bis(methylcyclopentadienyl)hafnium]", "note": "D3's coefficients for W switch near these structures, by a step of about 0.13 eV for each such atom, so HSE06-D3(BJ)'s values are less sure.", "r²SCAN+rVV10": -1.41, "rev-vdW-DF2": -1.17, "optB88-vdW": -1.54, "HSE06-D3(BJ)": -1.48}, {"member": "Hf(MeCp)₂Me₂ [dimethylbis(methylcyclopentadienyl)hafnium]", "note": "D3's coefficients for W switch near these structures, by a step of about 0.13 eV for each such atom, so HSE06-D3(BJ)'s values are less sure.", "r²SCAN+rVV10": -1.0, "rev-vdW-DF2": -0.87, "optB88-vdW": -1.18, "HSE06-D3(BJ)": -0.95}, {"member": "Hf(NEtMe)₄ [tetrakis(ethylmethylamido)hafnium]", "note": "D3's coefficients for W switch near these structures, by a step of about 0.13 eV for each such atom, so HSE06-D3(BJ)'s values are less sure.", "r²SCAN+rVV10": -1.91, "rev-vdW-DF2": -1.57, "optB88-vdW": -2.05, "HSE06-D3(BJ)": -1.82}, {"member": "Hf(NMe₂)₄ [tetrakis(dimethylamido)hafnium]", "note": "D3's coefficients for W switch near these structures, by a step of about 0.13 eV for each such atom, so HSE06-D3(BJ)'s values are less sure.", "r²SCAN+rVV10": -1.95, "rev-vdW-DF2": -1.63, "optB88-vdW": -2.04, "HSE06-D3(BJ)": -1.67}, {"member": "Hf(OiPr)₄ [tetraisopropoxohafnium]", "note": "D3's coefficients for W switch near these structures, by a step of about 0.13 eV for each such atom, so HSE06-D3(BJ)'s values are less sure.", "r²SCAN+rVV10": -2.45, "rev-vdW-DF2": -1.96, "optB88-vdW": -2.53, "HSE06-D3(BJ)": -1.94, "ωB97M-V": -2.44}, {"member": "Hf(OtBu)₄ [tetrakis(tert-butoxo)hafnium]", "note": "D3's coefficients for W switch near these structures, by a step of about 0.13 eV for each such atom, so HSE06-D3(BJ)'s values are less sure.", "r²SCAN+rVV10": -1.46, "rev-vdW-DF2": -1.21, "optB88-vdW": -1.77, "HSE06-D3(BJ)": -1.39, "ωB97M-V": -1.54}, {"member": "HfCl₄ [hafnium tetrachloride]", "note": "D3's coefficients for W switch near these structures, by a step of about 0.12 eV for each such atom, so HSE06-D3(BJ)'s values are less sure.", "r²SCAN+rVV10": -1.28, "HSE06-D3(BJ)": -1.38, "ωB97M-V": -1.25}, {"member": "HfCp(NMe₂)₃ [(cyclopentadienyl)tris(dimethylamido)hafnium]", "note": "D3's coefficients for W switch near these structures, by a step of about 0.13 eV for each such atom, so HSE06-D3(BJ)'s values are less sure.", "r²SCAN+rVV10": -1.79, "rev-vdW-DF2": -1.46, "optB88-vdW": -1.84, "HSE06-D3(BJ)": -1.55}, {"member": "HfCp(OMe)₃ [(cyclopentadienyl)trimethoxohafnium]", "note": "The bound molecule has a bond far longer than in the gas (Hf–O, by 22%), so it's only loosely called whole. D3's coefficients for W switch near these structures, by a step of about 0.13 eV for each such atom, so HSE06-D3(BJ)'s values are less sure.", "r²SCAN+rVV10": -2.02, "rev-vdW-DF2": -1.64, "optB88-vdW": -2.01, "HSE06-D3(BJ)": -1.66, "ωB97M-V": -1.99}, {"member": "HfCpCl₃ [trichloro(cyclopentadienyl)hafnium]", "note": "D3's coefficients for W switch near these structures, by a step of about 0.13 eV for each such atom, so HSE06-D3(BJ)'s values are less sure.", "rev-vdW-DF2": -1.0, "optB88-vdW": -1.28, "HSE06-D3(BJ)": -1.34, "ωB97M-V": -1.3}, {"member": "HfCp₂Cl₂ [dichlorobis(cyclopentadienyl)hafnium]", "note": "D3's coefficients for W switch near these structures, by a step of about 0.13 eV for each such atom, so HSE06-D3(BJ)'s values are less sure.", "r²SCAN+rVV10": -1.01, "rev-vdW-DF2": -0.89, "optB88-vdW": -1.16, "HSE06-D3(BJ)": -1.24, "ωB97M-V": -1.05}, {"member": "HfCp₂Me₂ [bis(cyclopentadienyl)dimethylhafnium]", "note": "D3's coefficients for W switch near these structures, by a step of about 0.13 eV for each such atom, so HSE06-D3(BJ)'s values are less sure.", "r²SCAN+rVV10": -0.95, "optB88-vdW": -1.11, "HSE06-D3(BJ)": -0.87}, {"member": "HfI₄ [hafnium tetraiodide]", "note": "D3's coefficients for W switch near these structures, by a step of about 0.13 eV for each such atom, so HSE06-D3(BJ)'s values are less sure.", "r²SCAN+rVV10": -1.28, "optB88-vdW": -1.35, "HSE06-D3(BJ)": -1.66}, {"member": "Mo(CO)₆ [hexacarbonylmolybdenum]", "note": "D3's coefficients for W switch near these structures, by a step of about 0.13 eV for each such atom, so HSE06-D3(BJ)'s values are less sure.", "r²SCAN+rVV10": -0.63, "rev-vdW-DF2": -0.47, "optB88-vdW": -0.72, "HSE06-D3(BJ)": -0.79, "ωB97M-V": -0.66}, {"member": "Mo(C₆H₆)₂ [bis(benzene)molybdenum]", "note": "In r²SCAN+rVV10 both the bound molecule and the face have gained spin, so an electron has probably moved between them, and the binding includes that. The bound molecule is an ion, with a Bader charge of +0.8 e and no bond to the face. D3's coefficients for W switch near these structures, by a step of about 0.13 eV for each such atom, so HSE06-D3(BJ)'s values are less sure. ", "r²SCAN+rVV10": -1.5, "rev-vdW-DF2": -1.26, "optB88-vdW": -1.57, "HSE06-D3(BJ)": -1.41}, {"member": "Mo(MeCp)(CO)₂(NO) [dicarbonyl(methylcyclopentadienyl)(nitrosyl)molybdenum]", "note": "D3's coefficients for W switch near these structures, by a step of about 0.13 eV for each such atom, so HSE06-D3(BJ)'s values are less sure.", "r²SCAN+rVV10": -0.87, "optB88-vdW": -1.0}, {"member": "Mo(NMe₂)₄ [tetrakis(dimethylamido)molybdenum]", "note": "In r²SCAN+rVV10 both the bound molecule and the face have gained spin, so an electron has probably moved between them, and the binding includes that. D3's coefficients for W switch near these structures, by a step of about 0.13 eV for each such atom, so HSE06-D3(BJ)'s values are less sure.", "r²SCAN+rVV10": -2.23, "rev-vdW-DF2": -1.93, "optB88-vdW": -2.31, "HSE06-D3(BJ)": -1.71}, {"member": "Mo(NtBu)₂(NMe₂)₂ [bis(tert-butylimido)bis(dimethylamido)molybdenum]", "note": "D3's coefficients for W switch near these structures, by a step of about 0.13 eV for each such atom, so HSE06-D3(BJ)'s values are less sure.", "r²SCAN+rVV10": -1.53, "rev-vdW-DF2": -1.18, "optB88-vdW": -1.69, "HSE06-D3(BJ)": -1.3}, {"member": "Mo(cht)(CO)₃ [tricarbonyl(cycloheptatriene)molybdenum]", "note": "D3's coefficients for W switch near these structures, by a step of about 0.13 eV for each such atom, so HSE06-D3(BJ)'s values are less sure. The loss of its triene wasn't among the sorts that were searched, and might be faster than any that is given.", "r²SCAN+rVV10": -0.95, "rev-vdW-DF2": -0.8, "optB88-vdW": -1.05, "HSE06-D3(BJ)": -0.84}, {"member": "MoCl₅ [molybdenum pentachloride]", "note": "D3's coefficients for W switch near these structures, by a step of about 0.13 eV for each such atom, so HSE06-D3(BJ)'s values are less sure.", "r²SCAN+rVV10": -1.43, "optB88-vdW": -1.45, "HSE06-D3(BJ)": -1.47}, {"member": "MoCp₂H₂ [bis(cyclopentadienyl)dihydridomolybdenum]", "note": "D3's coefficients for W switch near these structures, by a step of about 0.13 eV for each such atom, so HSE06-D3(BJ)'s values are less sure.", "r²SCAN+rVV10": -1.35, "optB88-vdW": -1.48, "HSE06-D3(BJ)": -1.37}, {"member": "MoOCl₄ [tetrachlorooxomolybdenum]", "note": "D3's coefficients for W switch near these structures, by a step of about 0.13 eV for each such atom, so HSE06-D3(BJ)'s values are less sure.", "r²SCAN+rVV10": -0.98, "rev-vdW-DF2": -0.79, "HSE06-D3(BJ)": -1.12, "ωB97M-V": -1.04}, {"member": "MoOF₄ [tetrafluorooxomolybdenum]", "note": "D3's coefficients for W switch near these structures, by a step of about 0.13 eV for each such atom, so HSE06-D3(BJ)'s values are less sure.", "r²SCAN+rVV10": -1.05, "rev-vdW-DF2": -0.8, "optB88-vdW": -0.99, "HSE06-D3(BJ)": -1.0, "ωB97M-V": -1.04}, {"member": "MoO₂(acac)₂ [bis(acetylacetonato)dioxomolybdenum]", "note": "D3's coefficients for W switch near these structures, by a step of about 0.13 eV for each such atom, so HSE06-D3(BJ)'s values are less sure.", "r²SCAN+rVV10": -1.51, "optB88-vdW": -1.67, "HSE06-D3(BJ)": -1.49, "ωB97M-V": -1.4}, {"member": "MoO₂Br₂ [dibromodioxomolybdenum]", "note": "D3's coefficients for W switch near these structures, by a step of about 0.13 eV for each such atom, so HSE06-D3(BJ)'s values are less sure.", "r²SCAN+rVV10": -0.79, "rev-vdW-DF2": -0.59, "HSE06-D3(BJ)": -0.73, "ωB97M-V": -0.77}, {"member": "MoO₂Cl₂ [dichlorodioxomolybdenum]", "note": "D3's coefficients for W switch near these structures, by a step of about 0.13 eV for each such atom, so HSE06-D3(BJ)'s values are less sure.", "r²SCAN+rVV10": -0.76, "rev-vdW-DF2": -0.54, "optB88-vdW": -0.76, "HSE06-D3(BJ)": -0.87}, {"member": "Ru(C₆H₆)(chd) [(benzene)(1,3-cyclohexadiene)ruthenium]", "note": "D3's coefficients for W switch near these structures, by a step of about 0.13 eV for each such atom, so HSE06-D3(BJ)'s values are less sure. ", "r²SCAN+rVV10": -0.99, "rev-vdW-DF2": -0.86, "optB88-vdW": -1.15, "HSE06-D3(BJ)": -0.92}, {"member": "Ru(EtCp)(dmpd) [(2,4-dimethylpentadienyl)(ethylcyclopentadienyl)ruthenium]", "note": "D3's coefficients for W switch near these structures, by a step of about 0.13 eV for each such atom, so HSE06-D3(BJ)'s values are less sure.", "r²SCAN+rVV10": -1.1, "rev-vdW-DF2": -0.92, "optB88-vdW": -1.21, "HSE06-D3(BJ)": -1.19}, {"member": "Ru(EtCp)₂ [bis(ethylcyclopentadienyl)ruthenium]", "note": "D3's coefficients for W switch near these structures, by a step of about 0.13 eV for each such atom, so HSE06-D3(BJ)'s values are less sure.", "r²SCAN+rVV10": -1.16, "rev-vdW-DF2": -0.97, "optB88-vdW": -1.34, "HSE06-D3(BJ)": -1.25}, {"member": "Ru(PhEt)(Et-chd) [(1-ethyl-1,4-cyclohexadiene)(ethylbenzene)ruthenium]", "note": "The bound molecule comes within 3.0 Å of its periodic image, so its energy includes that contact. In r²SCAN+rVV10 both the bound molecule and the face have gained spin, so an electron has probably moved between them, and the binding includes that. The bound molecule is an ion, with a Bader charge of +0.6 e and no bond to the face. D3's coefficients for W switch near these structures, by a step of about 0.13 eV for each such atom, so HSE06-D3(BJ)'s values are less sure. ", "r²SCAN+rVV10": -1.23, "rev-vdW-DF2": -1.03, "optB88-vdW": -1.48, "HSE06-D3(BJ)": -1.17}, {"member": "Ru(acac)₂(CO)₂ [bis(acetylacetonato)dicarbonylruthenium]", "note": "D3's coefficients for W switch near these structures, by a step of about 0.13 eV for each such atom, so HSE06-D3(BJ)'s values are less sure.", "r²SCAN+rVV10": -1.26, "rev-vdW-DF2": -1.05, "optB88-vdW": -1.5, "HSE06-D3(BJ)": -1.25}, {"member": "Ru(acac)₃ [tris(acetylacetonato)ruthenium]", "note": "D3's coefficients for W switch near these structures, by a step of about 0.13 eV for each such atom, so HSE06-D3(BJ)'s values are less sure.", "r²SCAN+rVV10": -1.48, "optB88-vdW": -1.76, "HSE06-D3(BJ)": -1.46}, {"member": "Ru(chd)(CO)₃ [tricarbonyl(1,3-cyclohexadiene)ruthenium]", "note": "D3's coefficients for W switch near these structures, by a step of about 0.13 eV for each such atom, so HSE06-D3(BJ)'s values are less sure.", "r²SCAN+rVV10": -0.8, "rev-vdW-DF2": -0.64, "optB88-vdW": -0.9, "HSE06-D3(BJ)": -0.95}, {"member": "Ru(cymene)(chd) [(1,3-cyclohexadiene)(p-cymene)ruthenium]", "note": "In r²SCAN+rVV10 both the bound molecule and the face have gained spin, so an electron has probably moved between them, and the binding includes that. The bound molecule is an ion, with a Bader charge of +0.4 e and no bond to the face. D3's coefficients for W switch near these structures, by a step of about 0.13 eV for each such atom, so HSE06-D3(BJ)'s values are less sure. ", "r²SCAN+rVV10": -1.26, "optB88-vdW": -1.47, "HSE06-D3(BJ)": -1.24}, {"member": "Ru(dmbd)(CO)₃ [tricarbonyl(2,3-dimethylbutadiene)ruthenium]", "note": "D3's coefficients for W switch near these structures, by a step of about 0.13 eV for each such atom, so HSE06-D3(BJ)'s values are less sure.", "r²SCAN+rVV10": -0.84, "rev-vdW-DF2": -0.7, "optB88-vdW": -1.0, "HSE06-D3(BJ)": -0.7}, {"member": "Ru(tmm)(CO)₃ [tricarbonyl(trimethylenemethane)ruthenium]", "note": "D3's coefficients for W switch near these structures, by a step of about 0.13 eV for each such atom, so HSE06-D3(BJ)'s values are less sure.", "r²SCAN+rVV10": -0.72, "rev-vdW-DF2": -0.59, "optB88-vdW": -0.84, "HSE06-D3(BJ)": -0.64, "ωB97M-V": -0.74}, {"member": "RuCpEt(CO)₂ [dicarbonyl(cyclopentadienyl)(ethyl)ruthenium]", "note": "D3's coefficients for W switch near these structures, by a step of about 0.13 eV for each such atom, so HSE06-D3(BJ)'s values are less sure.", "r²SCAN+rVV10": -0.82, "rev-vdW-DF2": -0.66, "optB88-vdW": -0.93, "HSE06-D3(BJ)": -0.95}, {"member": "RuCp₂ [bis(cyclopentadienyl)ruthenium]", "note": "D3's coefficients for W switch near these structures, by a step of about 0.13 eV for each such atom, so HSE06-D3(BJ)'s values are less sure.", "r²SCAN+rVV10": -1.01, "rev-vdW-DF2": -0.88, "optB88-vdW": -1.13, "HSE06-D3(BJ)": -0.9}, {"member": "RuO₄ [ruthenium tetroxide]", "note": "D3's coefficients for W switch near these structures, by a step of about 0.13 eV for each such atom, so HSE06-D3(BJ)'s values are less sure.", "rev-vdW-DF2": -0.49, "ωB97M-V": -0.65}]}, {"quantity": "the energy of the fastest reaction's top, from the reactants, in eV", "methods_and_checks": ["Plane-wave PAW DFT on slabs in the DFT code. Learned potentials proposed the structures, r²SCAN+rVV10 converged them, and any other method is a single point on those. Energies have no zero-point terms. The fastest of the searched reactions is taken for each member, by transition-state theory at 250 °C and 10 Pa, so its sort can change along the series. No rate can exceed the gas's collisions with a site. A star marks what is bound to the surface, and an amorphous face is one small patch, whose sites may not be typical. A product can fall back until its by-product leaves, or until a further step uses it up, which is assumed to take a second. An H atom that splits off an arriving molecule on a metal is assumed not to return. This method's transition states missed our check against measurements: r²SCAN+rVV10 put 18 of 19, mostly of small molecules on silicon and metals, lower against the gas than experiments do, and was off by 0.38 eV on average (76% of their mean size, or 3.7 decades in a rate at 250 °C), and rev-vdW-DF2 by 0.30 eV (59%). A second check judged r²SCAN+rVV10's mean errors by pass marks that we fixed beforehand. Its measurements are mostly of small molecules, and its desorptions mostly of weakly bound ones, near 200 K. The 55 free-energy barriers to desorption from metals were 22% off, mostly too high, which passes, but is no better than guessing one value for all (rev-vdW-DF2 was 30% off, mostly too low, and misses). Without Au and Ag r²SCAN+rVV10's error is 32%, which would miss. The 31 on bare oxides and graphite were 18% off, which passes (rev-vdW-DF2 was 29% off, and misses). The 20 prefactors of desorption were 1.5 decades off, mostly too high, which only just passes, but is no better than guessing one value for all. The 16 free-energy barriers to a first reaction on metals were 26% off, mostly too low, which misses (rev-vdW-DF2 was 26% off, mostly too low, and misses). The 14 free-energy barriers to a layer's decomposition on metals were 51% off, mostly too high, which misses, and is no better than guessing one value for all (rev-vdW-DF2 was 50% off, and misses). The worst was four times too high, in a perfect layer that left its fragments no free site, and 3 more layers gave no value. The 10 chances that a precursor reacts at a collision were 4.2 decades off, too high in 8, which misses, and is no better than guessing one value for all (rev-vdW-DF2 was 4.0 decades off, too high in 8, and misses). About half of those references are our estimates from the dose that saturates a face, whereas the calculation is for its best site. The 12 chances that H₂ or CH₄ reacts at a collision with a metal were 1.6 decades off, too high in 12, which passes (rev-vdW-DF2 was 1.0 decades off, too high in 10, and passes). The 43 full layers' densities were 27% off, which misses. On metals the outcome was right for 42 of 43 molecules that react on heating, and 18 of 27 that leave whole, which misses. Another 5 of its slowest cases hadn't ended. No rate was checked for a precursor of Mo, Ru or Hf, on a native oxide, or for any precursor on a layer. These are calculated steps on ideal slabs, and no forecast of whether or where a film grows, even where the methods agree. A rule that we built on such steps called 22 of 50 published cases of selective deposition rightly (44%), where always saying “no selectivity” gets 25."], "members": [{"member": "Hf(MeCp)₂Me(OMe) [methoxo(methyl)bis(methylcyclopentadienyl)hafnium]", "note": "O–H* + Hf(MeCp)₂Me(OMe) → O–Hf(MeCp)₂Me* + MeOH. A path with no barrier was found. D3's coefficients for W switch near these structures, by a step of about 0.13 eV for each such atom, so HSE06-D3(BJ)'s values are less sure."}, {"member": "Hf(MeCp)₂Me₂ [dimethylbis(methylcyclopentadienyl)hafnium]", "note": "O–H* + Hf(MeCp)₂Me₂ → O–Hf(MeCp)₂Me* + CH₄. D3's coefficients for W switch near these structures, by a step of about 0.13 eV for each such atom, so HSE06-D3(BJ)'s values are less sure.", "r²SCAN+rVV10": -0.72, "optB88-vdW": -0.87, "HSE06-D3(BJ)": -0.9, "ωB97M-V": -0.65}, {"member": "Hf(NEtMe)₄ [tetrakis(ethylmethylamido)hafnium]", "note": "O–H* + Hf(NEtMe)₄ → O–Hf(NEtMe)₃* + HNEtMe. A path with no barrier was found. D3's coefficients for W switch near these structures, by a step of about 0.13 eV for each such atom, so HSE06-D3(BJ)'s values are less sure."}, {"member": "Hf(NMe₂)₄ [tetrakis(dimethylamido)hafnium]", "note": "Hf(NMe₂)₄ → HfC₈H₂₄N₄(H₂)*, with what it took from the face in brackets. A path with no barrier was found. D3's coefficients for W switch near these structures, by a step of about 0.13 eV for each such atom, so HSE06-D3(BJ)'s values are less sure."}, {"member": "Hf(OiPr)₄ [tetraisopropoxohafnium]", "note": "O–H* + Hf(OiPr)₄ → O–Hf(OiPr)₃* + iPrOH. A path with no barrier was found. Bonds other than its own changed too, and the energies include that. D3's coefficients for W switch near these structures, by a step of about 0.13 eV for each such atom, so HSE06-D3(BJ)'s values are less sure."}, {"member": "Hf(OtBu)₄ [tetrakis(tert-butoxo)hafnium]", "note": "O–H* + Hf(OtBu)₄ → O–Hf(OtBu)₃* + tBuOH. A path with no barrier was found. D3's coefficients for W switch near these structures, by a step of about 0.13 eV for each such atom, so HSE06-D3(BJ)'s values are less sure."}, {"member": "HfCl₄ [hafnium tetrachloride]", "note": "O–H* + HfCl₄ → O–HfCl₃* + HCl. D3's coefficients for W switch near these structures, by a step of about 0.12 eV for each such atom, so HSE06-D3(BJ)'s values are less sure.", "r²SCAN+rVV10": -0.82, "optB88-vdW": -0.79, "HSE06-D3(BJ)": -0.86, "ωB97M-V": -0.71}, {"member": "HfCp(NMe₂)₃ [(cyclopentadienyl)tris(dimethylamido)hafnium]", "note": "O–H* + HfCp(NMe₂)₃ → O–Hf(C₅H₅)(NMe₂)₂* + HNMe₂. A path with no barrier was found. D3's coefficients for W switch near these structures, by a step of about 0.13 eV for each such atom, so HSE06-D3(BJ)'s values are less sure."}, {"member": "HfCp(OMe)₃ [(cyclopentadienyl)trimethoxohafnium]", "note": "O–H* + HfCp(OMe)₃ → O–Hf(C₅H₅)(OMe)₂* + MeOH. A path with no barrier was found. The bound molecule has a bond far longer than in the gas (Hf–O, by 22%), so it's only loosely called whole. D3's coefficients for W switch near these structures, by a step of about 0.13 eV for each such atom, so HSE06-D3(BJ)'s values are less sure."}, {"member": "HfCpCl₃ [trichloro(cyclopentadienyl)hafnium]", "note": "O–H* + HfCpCl₃ → O–Hf(C₅H₅)Cl₂* + HCl. Another proposed path, which might be lower, came to nothing in DFT. D3's coefficients for W switch near these structures, by a step of about 0.13 eV for each such atom, so HSE06-D3(BJ)'s values are less sure.", "optB88-vdW": -0.63, "HSE06-D3(BJ)": -0.63, "ωB97M-V": -0.54}, {"member": "HfCp₂Cl₂ [dichlorobis(cyclopentadienyl)hafnium]", "note": "O–H* + HfCp₂Cl₂ → O–Hf(C₅H₅)₂Cl* + HCl. Another reaction is quicker, but mostly turns back (HfCp₂Cl₂ → Hf(C₅H₅)₂Cl* + Cl*). D3's coefficients for W switch near these structures, by a step of about 0.13 eV for each such atom, so HSE06-D3(BJ)'s values are less sure.", "r²SCAN+rVV10": -0.36, "rev-vdW-DF2": -0.22, "optB88-vdW": -0.5, "HSE06-D3(BJ)": -0.52, "ωB97M-V": -0.25}, {"member": "HfCp₂Me₂ [bis(cyclopentadienyl)dimethylhafnium]", "note": "O–H* + HfCp₂Me₂ → O–Hf(C₅H₅)₂Me* + CH₄. Another proposed path, which might be lower, came to nothing in DFT. D3's coefficients for W switch near these structures, by a step of about 0.13 eV for each such atom, so HSE06-D3(BJ)'s values are less sure.", "r²SCAN+rVV10": -0.81, "rev-vdW-DF2": -0.71, "optB88-vdW": -0.93, "HSE06-D3(BJ)": -0.96}, {"member": "HfI₄ [hafnium tetraiodide]", "note": "O–H* + HfI₄ → O–HfI₃* + HI. D3's coefficients for W switch near these structures, by a step of about 0.13 eV for each such atom, so HSE06-D3(BJ)'s values are less sure.", "r²SCAN+rVV10": -0.63, "rev-vdW-DF2": -0.48, "optB88-vdW": -0.74, "HSE06-D3(BJ)": -0.93}, {"member": "Mo(CO)₆ [hexacarbonylmolybdenum]", "note": "Mo(CO)₆ → Mo(CO)₅* + CO. Its top is the highest structure on the lowest way through all that DFT's search calculated, and may be no true saddle. D3's coefficients for W switch near these structures, by a step of about 0.13 eV for each such atom, so HSE06-D3(BJ)'s values are less sure.", "r²SCAN+rVV10": 0.59, "rev-vdW-DF2": 0.76, "optB88-vdW": 0.46, "HSE06-D3(BJ)": 0.67}, {"member": "Mo(C₆H₆)₂ [bis(benzene)molybdenum]", "note": "Mo(C₆H₆)₂ → Mo(C₆H₆)* + C₆H₆. Its top is no saddle, but a structure on the way that stands in for one, so it's rough. In r²SCAN+rVV10 both the bound molecule and the face have gained spin, so an electron has probably moved between them, and the binding includes that. The bound molecule is an ion, with a Bader charge of +0.8 e and no bond to the face. D3's coefficients for W switch near these structures, by a step of about 0.13 eV for each such atom, so HSE06-D3(BJ)'s values are less sure. ", "rev-vdW-DF2": -0.2, "optB88-vdW": -0.59, "HSE06-D3(BJ)": 0.0}, {"member": "Mo(MeCp)(CO)₂(NO) [dicarbonyl(methylcyclopentadienyl)(nitrosyl)molybdenum]", "note": "O–H* + Mo(MeCp)(CO)₂(NO) → O–Mo(CO)₂(NO)* + MeCpH. Another proposed path, which might be lower, came to nothing in DFT. D3's coefficients for W switch near these structures, by a step of about 0.13 eV for each such atom, so HSE06-D3(BJ)'s values are less sure.", "r²SCAN+rVV10": 0.05, "rev-vdW-DF2": 0.11, "optB88-vdW": -0.14, "HSE06-D3(BJ)": -0.06}, {"member": "Mo(NMe₂)₄ [tetrakis(dimethylamido)molybdenum]", "note": "O–H* + Mo(NMe₂)₄ → O–Mo(NMe₂)₃* + HNMe₂. Another proposed path, which might be lower, came to nothing in DFT. In r²SCAN+rVV10 its products lie 0.42 eV above that top, which can matter more to its rate. In r²SCAN+rVV10 both the bound molecule and the face have gained spin, so an electron has probably moved between them, and the binding includes that. D3's coefficients for W switch near these structures, by a step of about 0.13 eV for each such atom, so HSE06-D3(BJ)'s values are less sure.", "r²SCAN+rVV10": -1.86, "rev-vdW-DF2": -1.66, "optB88-vdW": -1.95, "HSE06-D3(BJ)": -1.52}, {"member": "Mo(NtBu)₂(NMe₂)₂ [bis(tert-butylimido)bis(dimethylamido)molybdenum]", "note": "O–H* + Mo(NtBu)₂(NMe₂)₂ → O–Mo(NtBu)₂(NMe₂)* + HNMe₂. A path with no barrier was found. Bonds other than its own changed too, and the energies include that. D3's coefficients for W switch near these structures, by a step of about 0.13 eV for each such atom, so HSE06-D3(BJ)'s values are less sure."}, {"member": "Mo(cht)(CO)₃ [tricarbonyl(cycloheptatriene)molybdenum]", "note": "O–H* + Mo(cht)(CO)₃ → O–Mo(CO)₃(cht·H)*. Another proposed path, which might be lower, came to nothing in DFT. D3's coefficients for W switch near these structures, by a step of about 0.13 eV for each such atom, so HSE06-D3(BJ)'s values are less sure. The loss of its triene wasn't among the sorts that were searched, and might be faster than any that is given.", "r²SCAN+rVV10": 0.04, "rev-vdW-DF2": 0.16, "optB88-vdW": -0.07, "HSE06-D3(BJ)": -0.07}, {"member": "MoCl₅ [molybdenum pentachloride]", "note": "O–H* + MoCl₅ → O–MoCl₄* + HCl. Another proposed path, which might be lower, came to nothing in DFT. In r²SCAN+rVV10 its products lie 0.38 eV above that top, which can matter more to its rate. Another reaction is quicker, but mostly turns back (MoCl₅ → MoCl₄* + Cl*). D3's coefficients for W switch near these structures, by a step of about 0.13 eV for each such atom, so HSE06-D3(BJ)'s values are less sure.", "r²SCAN+rVV10": -0.2, "rev-vdW-DF2": -0.1, "HSE06-D3(BJ)": -0.25}, {"member": "MoCp₂H₂ [bis(cyclopentadienyl)dihydridomolybdenum]", "note": "O–H* + MoCp₂H₂ → O–MoH₂(C₅H₅)* + CpH. In r²SCAN+rVV10 its products lie 0.98 eV above that top, which can matter more to its rate. D3's coefficients for W switch near these structures, by a step of about 0.13 eV for each such atom, so HSE06-D3(BJ)'s values are less sure.", "r²SCAN+rVV10": -0.39, "rev-vdW-DF2": -0.32, "HSE06-D3(BJ)": -0.45}, {"member": "MoOCl₄ [tetrachlorooxomolybdenum]", "note": "O–H* + MoOCl₄ → O–MoOCl₃* + HCl. Another proposed path, which might be lower, came to nothing in DFT. Its saddle is very loose, or another motion's. D3's coefficients for W switch near these structures, by a step of about 0.13 eV for each such atom, so HSE06-D3(BJ)'s values are less sure.", "r²SCAN+rVV10": -0.1, "rev-vdW-DF2": -0.06, "optB88-vdW": -0.23, "HSE06-D3(BJ)": -0.33, "ωB97M-V": -0.08}, {"member": "MoOF₄ [tetrafluorooxomolybdenum]", "note": "O–H* + MoOF₄ → O–MoOF₃* + HF. Its top is that of an earlier step, on the one way that DFT traced back from its path's start, and another way might be lower. Its rate, and any one energy for its whole equation, let the by-product leave as the product takes its settled form, which has more bonds to the face. No barrier to that was searched for, so the rate is an upper limit. In r²SCAN+rVV10 its products lie 0.28 eV above that top, which can matter more to its rate. Another reaction is quicker, but mostly turns back (MoOF₄ → MoOF₃* + F*). D3's coefficients for W switch near these structures, by a step of about 0.13 eV for each such atom, so HSE06-D3(BJ)'s values are less sure.", "r²SCAN+rVV10": -0.44, "rev-vdW-DF2": -0.2, "optB88-vdW": -0.41, "HSE06-D3(BJ)": -0.46, "ωB97M-V": -0.41}, {"member": "MoO₂(acac)₂ [bis(acetylacetonato)dioxomolybdenum]", "note": "MoO₂(acac)₂ → MoO₂(acac)* + acac*. Its top is the highest structure on the lowest way through all that DFT's search calculated, and may be no true saddle. Another reaction is quicker, but mostly turns back (O–H* + MoO₂(acac)₂ → O–MoO(OH)(acac)₂*). D3's coefficients for W switch near these structures, by a step of about 0.13 eV for each such atom, so HSE06-D3(BJ)'s values are less sure.", "optB88-vdW": -0.8, "HSE06-D3(BJ)": -0.74, "ωB97M-V": -0.59}, {"member": "MoO₂Br₂ [dibromodioxomolybdenum]", "note": "O–H* + MoO₂Br₂ → O–MoO₂Br* + HBr. Another reaction is quicker, but mostly turns back (MoO₂Br₂ → MoO₂Br* + Br*). D3's coefficients for W switch near these structures, by a step of about 0.13 eV for each such atom, so HSE06-D3(BJ)'s values are less sure.", "r²SCAN+rVV10": -0.13, "rev-vdW-DF2": 0.05, "optB88-vdW": -0.1, "HSE06-D3(BJ)": -0.16, "ωB97M-V": 0.06}, {"member": "MoO₂Cl₂ [dichlorodioxomolybdenum]", "note": "O–H* + MoO₂Cl₂ → O–MoO₂Cl* + HCl. Its top is that of an earlier step, on the one way that DFT traced back from its path's start, and another way might be lower. In r²SCAN+rVV10 its products lie 0.30 eV above that top, which can matter more to its rate. Another reaction is quicker, but mostly turns back (O–H* + MoO₂Cl₂ → O–MoOCl₂(OH)*). D3's coefficients for W switch near these structures, by a step of about 0.13 eV for each such atom, so HSE06-D3(BJ)'s values are less sure.", "r²SCAN+rVV10": -0.29, "rev-vdW-DF2": -0.11, "HSE06-D3(BJ)": -0.32, "ωB97M-V": -0.21}, {"member": "Ru(C₆H₆)(chd) [(benzene)(1,3-cyclohexadiene)ruthenium]", "note": "O–H* + Ru(C₆H₆)(chd) → O–Ru(C₆H₆)(chd·H)*. D3's coefficients for W switch near these structures, by a step of about 0.13 eV for each such atom, so HSE06-D3(BJ)'s values are less sure. ", "r²SCAN+rVV10": -0.66, "rev-vdW-DF2": -0.52, "HSE06-D3(BJ)": -0.76}, {"member": "Ru(EtCp)(dmpd) [(2,4-dimethylpentadienyl)(ethylcyclopentadienyl)ruthenium]", "note": "O–H* + Ru(EtCp)(dmpd) → O–Ru(EtCp)* + Hdmpd. Another proposed path, which might be lower, came to nothing in DFT. Its saddle is very loose, or another motion's. In r²SCAN+rVV10 its products lie 1.08 eV above that top, which can matter more to its rate. D3's coefficients for W switch near these structures, by a step of about 0.13 eV for each such atom, so HSE06-D3(BJ)'s values are less sure.", "r²SCAN+rVV10": -0.89, "rev-vdW-DF2": -0.68, "optB88-vdW": -1.05, "HSE06-D3(BJ)": -0.94}, {"member": "Ru(EtCp)₂ [bis(ethylcyclopentadienyl)ruthenium]", "note": "O–H* + Ru(EtCp)₂ → O–Ru(EtCp)* + EtCpH. Its rate has the by-product leave before the product takes its settled form. If the two go together, the reaction may last more readily than its rate says, by up to 1.8 decades in r²SCAN+rVV10 at 250 °C. In r²SCAN+rVV10 its products lie 1.01 eV above that top, which can matter more to its rate. D3's coefficients for W switch near these structures, by a step of about 0.13 eV for each such atom, so HSE06-D3(BJ)'s values are less sure.", "r²SCAN+rVV10": -0.12, "rev-vdW-DF2": 0.0, "optB88-vdW": -0.39, "HSE06-D3(BJ)": -0.13}, {"member": "Ru(acac)₂(CO)₂ [bis(acetylacetonato)dicarbonylruthenium]", "note": "O–H* + Ru(acac)₂(CO)₂ → O–Ru(acac)(CO)₂* + Hacac. A stretch of its way has no located saddle, and a higher one may lie there. One of its bonds parts where no saddle was located, so its saddle is that of another stage. D3's coefficients for W switch near these structures, by a step of about 0.13 eV for each such atom, so HSE06-D3(BJ)'s values are less sure.", "r²SCAN+rVV10": -0.39, "rev-vdW-DF2": -0.15, "optB88-vdW": -0.55, "HSE06-D3(BJ)": -0.73, "ωB97M-V": -0.66}, {"member": "Ru(acac)₃ [tris(acetylacetonato)ruthenium]", "note": "O–H* + Ru(acac)₃ → O–Ru(acac)₂* + Hacac. Its saddle is DFT's version of a proposed path's top, and wasn't joined to the reactants and the product, so a higher one may lie on the way. D3's coefficients for W switch near these structures, by a step of about 0.13 eV for each such atom, so HSE06-D3(BJ)'s values are less sure.", "r²SCAN+rVV10": -0.79, "rev-vdW-DF2": -0.48, "optB88-vdW": -0.99, "HSE06-D3(BJ)": -0.97}, {"member": "Ru(chd)(CO)₃ [tricarbonyl(1,3-cyclohexadiene)ruthenium]", "note": "O–H* + Ru(chd)(CO)₃ → O–Ru(CO)₃(chd·H)*. A stretch of its way has no located saddle, and a higher one may lie there. D3's coefficients for W switch near these structures, by a step of about 0.13 eV for each such atom, so HSE06-D3(BJ)'s values are less sure.", "r²SCAN+rVV10": -0.09, "rev-vdW-DF2": 0.08, "optB88-vdW": -0.18, "HSE06-D3(BJ)": -0.21}, {"member": "Ru(dmbd)(CO)₃ [tricarbonyl(2,3-dimethylbutadiene)ruthenium]", "note": "O–H* + Ru(dmbd)(CO)₃ → O–Ru(CO)₃(dmbd·H)*. D3's coefficients for W switch near these structures, by a step of about 0.13 eV for each such atom, so HSE06-D3(BJ)'s values are less sure.", "r²SCAN+rVV10": -0.09, "rev-vdW-DF2": 0.05, "optB88-vdW": -0.15, "HSE06-D3(BJ)": -0.16}, {"member": "Ru(tmm)(CO)₃ [tricarbonyl(trimethylenemethane)ruthenium]", "note": "O–H* + Ru(tmm)(CO)₃ → O–Ru(CO)₃(tmm·H)*. D3's coefficients for W switch near these structures, by a step of about 0.13 eV for each such atom, so HSE06-D3(BJ)'s values are less sure.", "r²SCAN+rVV10": 0.22, "rev-vdW-DF2": 0.35, "optB88-vdW": 0.12, "HSE06-D3(BJ)": 0.18, "ωB97M-V": 0.18}, {"member": "RuCpEt(CO)₂ [dicarbonyl(cyclopentadienyl)(ethyl)ruthenium]", "note": "O–H* + RuCpEt(CO)₂ → O–Ru(C₅H₅)(CO)₂* + C₂H₆. Another proposed path, which might be lower, came to nothing in DFT. D3's coefficients for W switch near these structures, by a step of about 0.13 eV for each such atom, so HSE06-D3(BJ)'s values are less sure.", "r²SCAN+rVV10": -0.05, "rev-vdW-DF2": 0.05, "optB88-vdW": -0.19, "HSE06-D3(BJ)": -0.18}, {"member": "RuCp₂ [bis(cyclopentadienyl)ruthenium]", "note": "O–H* + RuCp₂ → O–Ru(C₅H₅)* + CpH. Its top is the highest structure on the lowest way through all that DFT's search calculated, and may be no true saddle. D3's coefficients for W switch near these structures, by a step of about 0.13 eV for each such atom, so HSE06-D3(BJ)'s values are less sure.", "r²SCAN+rVV10": 0.15, "rev-vdW-DF2": 0.29, "optB88-vdW": 0.0, "HSE06-D3(BJ)": 0.14}, {"member": "RuO₄ [ruthenium tetroxide]", "note": "RuO₄ → RuO₄, which only trades O with the face, and is left with no bond to it. One of its bonds parts where no saddle was located, so its saddle is that of another stage. Its saddle is very loose, or another motion's. Its product is a neutral RuO₄ with no bond to the face, which could desorb. That wasn't calculated, so its rate isn't that of anything's staying, and leaves out any escape before that product falls back. D3's coefficients for W switch near these structures, by a step of about 0.13 eV for each such atom, so HSE06-D3(BJ)'s values are less sure.", "r²SCAN+rVV10": 0.49, "rev-vdW-DF2": 0.62, "optB88-vdW": 0.48, "HSE06-D3(BJ)": 0.68, "ωB97M-V": 0.81}]}, {"quantity": "the fastest reaction's effective free-energy barrier G at 250 °C and 10 Pa, in eV, such that its rate for a site is (kT/h) exp(−G/kT)"}, {"quantity": "the fastest reaction's barrier from the bound molecule, in eV", "methods_and_checks": ["Plane-wave PAW DFT on slabs in the DFT code. Learned potentials proposed the structures, r²SCAN+rVV10 converged them, and any other method is a single point on those. Energies have no zero-point terms. The fastest of the searched reactions is taken for each member, by transition-state theory at 250 °C and 10 Pa, so its sort can change along the series. No rate can exceed the gas's collisions with a site. A star marks what is bound to the surface, and an amorphous face is one small patch, whose sites may not be typical. A product can fall back until its by-product leaves, or until a further step uses it up, which is assumed to take a second. An H atom that splits off an arriving molecule on a metal is assumed not to return. This method's transition states missed our check against measurements: r²SCAN+rVV10 put 18 of 19, mostly of small molecules on silicon and metals, lower against the gas than experiments do, and was off by 0.38 eV on average (76% of their mean size, or 3.7 decades in a rate at 250 °C), and rev-vdW-DF2 by 0.30 eV (59%). A second check judged r²SCAN+rVV10's mean errors by pass marks that we fixed beforehand. Its measurements are mostly of small molecules, and its desorptions mostly of weakly bound ones, near 200 K. The 55 free-energy barriers to desorption from metals were 22% off, mostly too high, which passes, but is no better than guessing one value for all (rev-vdW-DF2 was 30% off, mostly too low, and misses). Without Au and Ag r²SCAN+rVV10's error is 32%, which would miss. The 31 on bare oxides and graphite were 18% off, which passes (rev-vdW-DF2 was 29% off, and misses). The 20 prefactors of desorption were 1.5 decades off, mostly too high, which only just passes, but is no better than guessing one value for all. The 16 free-energy barriers to a first reaction on metals were 26% off, mostly too low, which misses (rev-vdW-DF2 was 26% off, mostly too low, and misses). The 14 free-energy barriers to a layer's decomposition on metals were 51% off, mostly too high, which misses, and is no better than guessing one value for all (rev-vdW-DF2 was 50% off, and misses). The worst was four times too high, in a perfect layer that left its fragments no free site, and 3 more layers gave no value. The 10 chances that a precursor reacts at a collision were 4.2 decades off, too high in 8, which misses, and is no better than guessing one value for all (rev-vdW-DF2 was 4.0 decades off, too high in 8, and misses). About half of those references are our estimates from the dose that saturates a face, whereas the calculation is for its best site. The 12 chances that H₂ or CH₄ reacts at a collision with a metal were 1.6 decades off, too high in 12, which passes (rev-vdW-DF2 was 1.0 decades off, too high in 10, and passes). The 43 full layers' densities were 27% off, which misses. On metals the outcome was right for 42 of 43 molecules that react on heating, and 18 of 27 that leave whole, which misses. Another 5 of its slowest cases hadn't ended. No rate was checked for a precursor of Mo, Ru or Hf, on a native oxide, or for any precursor on a layer. These are calculated steps on ideal slabs, and no forecast of whether or where a film grows, even where the methods agree. A rule that we built on such steps called 22 of 50 published cases of selective deposition rightly (44%), where always saying “no selectivity” gets 25."], "members": [{"member": "Hf(MeCp)₂Me₂ [dimethylbis(methylcyclopentadienyl)hafnium]", "note": "O–H* + Hf(MeCp)₂Me₂ → O–Hf(MeCp)₂Me* + CH₄. D3's coefficients for W switch near these structures, by a step of about 0.13 eV for each such atom, so HSE06-D3(BJ)'s values are less sure.", "r²SCAN+rVV10": 0.27, "rev-vdW-DF2": 0.26, "optB88-vdW": 0.31, "HSE06-D3(BJ)": 0.04}, {"member": "HfCl₄ [hafnium tetrachloride]", "note": "O–H* + HfCl₄ → O–HfCl₃* + HCl. D3's coefficients for W switch near these structures, by a step of about 0.12 eV for each such atom, so HSE06-D3(BJ)'s values are less sure.", "r²SCAN+rVV10": 0.46, "optB88-vdW": 0.43, "HSE06-D3(BJ)": 0.51, "ωB97M-V": 0.53}, {"member": "HfCpCl₃ [trichloro(cyclopentadienyl)hafnium]", "note": "O–H* + HfCpCl₃ → O–Hf(C₅H₅)Cl₂* + HCl. Another proposed path, which might be lower, came to nothing in DFT. D3's coefficients for W switch near these structures, by a step of about 0.13 eV for each such atom, so HSE06-D3(BJ)'s values are less sure.", "optB88-vdW": 0.65, "HSE06-D3(BJ)": 0.71, "ωB97M-V": 0.76}, {"member": "HfCp₂Cl₂ [dichlorobis(cyclopentadienyl)hafnium]", "note": "O–H* + HfCp₂Cl₂ → O–Hf(C₅H₅)₂Cl* + HCl. Another reaction is quicker, but mostly turns back (HfCp₂Cl₂ → Hf(C₅H₅)₂Cl* + Cl*). D3's coefficients for W switch near these structures, by a step of about 0.13 eV for each such atom, so HSE06-D3(BJ)'s values are less sure.", "r²SCAN+rVV10": 0.65, "rev-vdW-DF2": 0.67, "optB88-vdW": 0.66, "HSE06-D3(BJ)": 0.72, "ωB97M-V": 0.8}, {"member": "HfCp₂Me₂ [bis(cyclopentadienyl)dimethylhafnium]", "note": "O–H* + HfCp₂Me₂ → O–Hf(C₅H₅)₂Me* + CH₄. Another proposed path, which might be lower, came to nothing in DFT. D3's coefficients for W switch near these structures, by a step of about 0.13 eV for each such atom, so HSE06-D3(BJ)'s values are less sure.", "r²SCAN+rVV10": 0.13, "rev-vdW-DF2": 0.12, "optB88-vdW": 0.18, "HSE06-D3(BJ)": -0.09}, {"member": "HfI₄ [hafnium tetraiodide]", "note": "O–H* + HfI₄ → O–HfI₃* + HI. D3's coefficients for W switch near these structures, by a step of about 0.13 eV for each such atom, so HSE06-D3(BJ)'s values are less sure.", "r²SCAN+rVV10": 0.64, "rev-vdW-DF2": 0.59, "HSE06-D3(BJ)": 0.72}, {"member": "Mo(CO)₆ [hexacarbonylmolybdenum]", "note": "Mo(CO)₆ → Mo(CO)₅* + CO. Its top is the highest structure on the lowest way through all that DFT's search calculated, and may be no true saddle. D3's coefficients for W switch near these structures, by a step of about 0.13 eV for each such atom, so HSE06-D3(BJ)'s values are less sure.", "rev-vdW-DF2": 1.23, "optB88-vdW": 1.18, "HSE06-D3(BJ)": 1.46}, {"member": "Mo(C₆H₆)₂ [bis(benzene)molybdenum]", "note": "Mo(C₆H₆)₂ → Mo(C₆H₆)* + C₆H₆. Its top is no saddle, but a structure on the way that stands in for one, so it's rough. In r²SCAN+rVV10 both the bound molecule and the face have gained spin, so an electron has probably moved between them, and the binding includes that. The bound molecule is an ion, with a Bader charge of +0.8 e and no bond to the face. D3's coefficients for W switch near these structures, by a step of about 0.13 eV for each such atom, so HSE06-D3(BJ)'s values are less sure. ", "rev-vdW-DF2": 1.06, "optB88-vdW": 0.98, "HSE06-D3(BJ)": 1.42}, {"member": "Mo(MeCp)(CO)₂(NO) [dicarbonyl(methylcyclopentadienyl)(nitrosyl)molybdenum]", "note": "O–H* + Mo(MeCp)(CO)₂(NO) → O–Mo(CO)₂(NO)* + MeCpH. Another proposed path, which might be lower, came to nothing in DFT. D3's coefficients for W switch near these structures, by a step of about 0.13 eV for each such atom, so HSE06-D3(BJ)'s values are less sure.", "r²SCAN+rVV10": 0.92, "rev-vdW-DF2": 0.86, "optB88-vdW": 0.86}, {"member": "Mo(NMe₂)₄ [tetrakis(dimethylamido)molybdenum]", "note": "O–H* + Mo(NMe₂)₄ → O–Mo(NMe₂)₃* + HNMe₂. Another proposed path, which might be lower, came to nothing in DFT. In r²SCAN+rVV10 its products lie 0.42 eV above that top, which can matter more to its rate. In r²SCAN+rVV10 both the bound molecule and the face have gained spin, so an electron has probably moved between them, and the binding includes that. D3's coefficients for W switch near these structures, by a step of about 0.13 eV for each such atom, so HSE06-D3(BJ)'s values are less sure.", "r²SCAN+rVV10": 0.37, "rev-vdW-DF2": 0.27, "optB88-vdW": 0.36, "HSE06-D3(BJ)": 0.19}, {"member": "Mo(cht)(CO)₃ [tricarbonyl(cycloheptatriene)molybdenum]", "note": "O–H* + Mo(cht)(CO)₃ → O–Mo(CO)₃(cht·H)*. Another proposed path, which might be lower, came to nothing in DFT. D3's coefficients for W switch near these structures, by a step of about 0.13 eV for each such atom, so HSE06-D3(BJ)'s values are less sure. The loss of its triene wasn't among the sorts that were searched, and might be faster than any that is given.", "r²SCAN+rVV10": 0.99, "rev-vdW-DF2": 0.96, "optB88-vdW": 0.98, "HSE06-D3(BJ)": 0.77}, {"member": "MoCl₅ [molybdenum pentachloride]", "note": "O–H* + MoCl₅ → O–MoCl₄* + HCl. Another proposed path, which might be lower, came to nothing in DFT. In r²SCAN+rVV10 its products lie 0.38 eV above that top, which can matter more to its rate. Another reaction is quicker, but mostly turns back (MoCl₅ → MoCl₄* + Cl*). D3's coefficients for W switch near these structures, by a step of about 0.13 eV for each such atom, so HSE06-D3(BJ)'s values are less sure.", "r²SCAN+rVV10": 1.23, "rev-vdW-DF2": 1.1}, {"member": "MoCp₂H₂ [bis(cyclopentadienyl)dihydridomolybdenum]", "note": "O–H* + MoCp₂H₂ → O–MoH₂(C₅H₅)* + CpH. In r²SCAN+rVV10 its products lie 0.98 eV above that top, which can matter more to its rate. D3's coefficients for W switch near these structures, by a step of about 0.13 eV for each such atom, so HSE06-D3(BJ)'s values are less sure.", "r²SCAN+rVV10": 0.96, "rev-vdW-DF2": 0.9, "optB88-vdW": 0.87, "HSE06-D3(BJ)": 0.91}, {"member": "MoOCl₄ [tetrachlorooxomolybdenum]", "note": "O–H* + MoOCl₄ → O–MoOCl₃* + HCl. Another proposed path, which might be lower, came to nothing in DFT. Its saddle is very loose, or another motion's. D3's coefficients for W switch near these structures, by a step of about 0.13 eV for each such atom, so HSE06-D3(BJ)'s values are less sure.", "r²SCAN+rVV10": 0.88, "rev-vdW-DF2": 0.73, "optB88-vdW": 0.79, "HSE06-D3(BJ)": 0.8, "ωB97M-V": 0.96}, {"member": "MoOF₄ [tetrafluorooxomolybdenum]", "note": "O–H* + MoOF₄ → O–MoOF₃* + HF. Its top is that of an earlier step, on the one way that DFT traced back from its path's start, and another way might be lower. Its rate, and any one energy for its whole equation, let the by-product leave as the product takes its settled form, which has more bonds to the face. No barrier to that was searched for, so the rate is an upper limit. In r²SCAN+rVV10 its products lie 0.28 eV above that top, which can matter more to its rate. Another reaction is quicker, but mostly turns back (MoOF₄ → MoOF₃* + F*). D3's coefficients for W switch near these structures, by a step of about 0.13 eV for each such atom, so HSE06-D3(BJ)'s values are less sure.", "rev-vdW-DF2": 0.6, "HSE06-D3(BJ)": 0.55, "ωB97M-V": 0.62}, {"member": "MoO₂(acac)₂ [bis(acetylacetonato)dioxomolybdenum]", "note": "MoO₂(acac)₂ → MoO₂(acac)* + acac*. Its top is the highest structure on the lowest way through all that DFT's search calculated, and may be no true saddle. Another reaction is quicker, but mostly turns back (O–H* + MoO₂(acac)₂ → O–MoO(OH)(acac)₂*). D3's coefficients for W switch near these structures, by a step of about 0.13 eV for each such atom, so HSE06-D3(BJ)'s values are less sure.", "r²SCAN+rVV10": 0.9, "rev-vdW-DF2": 0.89, "optB88-vdW": 0.88, "ωB97M-V": 0.81}, {"member": "MoO₂Br₂ [dibromodioxomolybdenum]", "note": "O–H* + MoO₂Br₂ → O–MoO₂Br* + HBr. Another reaction is quicker, but mostly turns back (MoO₂Br₂ → MoO₂Br* + Br*). D3's coefficients for W switch near these structures, by a step of about 0.13 eV for each such atom, so HSE06-D3(BJ)'s values are less sure.", "r²SCAN+rVV10": 0.66, "rev-vdW-DF2": 0.63, "optB88-vdW": 0.73, "HSE06-D3(BJ)": 0.57}, {"member": "MoO₂Cl₂ [dichlorodioxomolybdenum]", "note": "O–H* + MoO₂Cl₂ → O–MoO₂Cl* + HCl. Its top is that of an earlier step, on the one way that DFT traced back from its path's start, and another way might be lower. In r²SCAN+rVV10 its products lie 0.30 eV above that top, which can matter more to its rate. Another reaction is quicker, but mostly turns back (O–H* + MoO₂Cl₂ → O–MoOCl₂(OH)*). D3's coefficients for W switch near these structures, by a step of about 0.13 eV for each such atom, so HSE06-D3(BJ)'s values are less sure.", "r²SCAN+rVV10": 0.47, "rev-vdW-DF2": 0.43, "optB88-vdW": 0.48, "HSE06-D3(BJ)": 0.55, "ωB97M-V": 0.62}, {"member": "Ru(C₆H₆)(chd) [(benzene)(1,3-cyclohexadiene)ruthenium]", "note": "O–H* + Ru(C₆H₆)(chd) → O–Ru(C₆H₆)(chd·H)*. D3's coefficients for W switch near these structures, by a step of about 0.13 eV for each such atom, so HSE06-D3(BJ)'s values are less sure. ", "r²SCAN+rVV10": 0.33, "rev-vdW-DF2": 0.34, "optB88-vdW": 0.4, "HSE06-D3(BJ)": 0.16}, {"member": "Ru(EtCp)(dmpd) [(2,4-dimethylpentadienyl)(ethylcyclopentadienyl)ruthenium]", "note": "O–H* + Ru(EtCp)(dmpd) → O–Ru(EtCp)* + Hdmpd. Another proposed path, which might be lower, came to nothing in DFT. Its saddle is very loose, or another motion's. In r²SCAN+rVV10 its products lie 1.08 eV above that top, which can matter more to its rate. D3's coefficients for W switch near these structures, by a step of about 0.13 eV for each such atom, so HSE06-D3(BJ)'s values are less sure.", "r²SCAN+rVV10": 0.22, "rev-vdW-DF2": 0.23, "optB88-vdW": 0.16, "HSE06-D3(BJ)": 0.25}, {"member": "Ru(EtCp)₂ [bis(ethylcyclopentadienyl)ruthenium]", "note": "O–H* + Ru(EtCp)₂ → O–Ru(EtCp)* + EtCpH. Its rate has the by-product leave before the product takes its settled form. If the two go together, the reaction may last more readily than its rate says, by up to 1.8 decades in r²SCAN+rVV10 at 250 °C. In r²SCAN+rVV10 its products lie 1.01 eV above that top, which can matter more to its rate. D3's coefficients for W switch near these structures, by a step of about 0.13 eV for each such atom, so HSE06-D3(BJ)'s values are less sure.", "r²SCAN+rVV10": 1.04, "rev-vdW-DF2": 0.97, "optB88-vdW": 0.96, "HSE06-D3(BJ)": 1.12}, {"member": "Ru(acac)₂(CO)₂ [bis(acetylacetonato)dicarbonylruthenium]", "note": "O–H* + Ru(acac)₂(CO)₂ → O–Ru(acac)(CO)₂* + Hacac. A stretch of its way has no located saddle, and a higher one may lie there. One of its bonds parts where no saddle was located, so its saddle is that of another stage. D3's coefficients for W switch near these structures, by a step of about 0.13 eV for each such atom, so HSE06-D3(BJ)'s values are less sure.", "r²SCAN+rVV10": 0.87, "rev-vdW-DF2": 0.9, "optB88-vdW": 0.95, "HSE06-D3(BJ)": 0.52}, {"member": "Ru(acac)₃ [tris(acetylacetonato)ruthenium]", "note": "O–H* + Ru(acac)₃ → O–Ru(acac)₂* + Hacac. Its saddle is DFT's version of a proposed path's top, and wasn't joined to the reactants and the product, so a higher one may lie on the way. D3's coefficients for W switch near these structures, by a step of about 0.13 eV for each such atom, so HSE06-D3(BJ)'s values are less sure.", "rev-vdW-DF2": 0.84, "optB88-vdW": 0.77, "HSE06-D3(BJ)": 0.49}, {"member": "Ru(chd)(CO)₃ [tricarbonyl(1,3-cyclohexadiene)ruthenium]", "note": "O–H* + Ru(chd)(CO)₃ → O–Ru(CO)₃(chd·H)*. A stretch of its way has no located saddle, and a higher one may lie there. D3's coefficients for W switch near these structures, by a step of about 0.13 eV for each such atom, so HSE06-D3(BJ)'s values are less sure.", "r²SCAN+rVV10": 0.71, "rev-vdW-DF2": 0.72, "optB88-vdW": 0.72, "HSE06-D3(BJ)": 0.74}, {"member": "Ru(dmbd)(CO)₃ [tricarbonyl(2,3-dimethylbutadiene)ruthenium]", "note": "O–H* + Ru(dmbd)(CO)₃ → O–Ru(CO)₃(dmbd·H)*. D3's coefficients for W switch near these structures, by a step of about 0.13 eV for each such atom, so HSE06-D3(BJ)'s values are less sure.", "optB88-vdW": 0.85, "HSE06-D3(BJ)": 0.54}, {"member": "Ru(tmm)(CO)₃ [tricarbonyl(trimethylenemethane)ruthenium]", "note": "O–H* + Ru(tmm)(CO)₃ → O–Ru(CO)₃(tmm·H)*. D3's coefficients for W switch near these structures, by a step of about 0.13 eV for each such atom, so HSE06-D3(BJ)'s values are less sure.", "r²SCAN+rVV10": 0.94, "rev-vdW-DF2": 0.94, "optB88-vdW": 0.96, "HSE06-D3(BJ)": 0.82, "ωB97M-V": 0.92}, {"member": "RuCpEt(CO)₂ [dicarbonyl(cyclopentadienyl)(ethyl)ruthenium]", "note": "O–H* + RuCpEt(CO)₂ → O–Ru(C₅H₅)(CO)₂* + C₂H₆. Another proposed path, which might be lower, came to nothing in DFT. D3's coefficients for W switch near these structures, by a step of about 0.13 eV for each such atom, so HSE06-D3(BJ)'s values are less sure.", "r²SCAN+rVV10": 0.77, "rev-vdW-DF2": 0.7, "optB88-vdW": 0.74, "HSE06-D3(BJ)": 0.77}, {"member": "RuCp₂ [bis(cyclopentadienyl)ruthenium]", "note": "O–H* + RuCp₂ → O–Ru(C₅H₅)* + CpH. Its top is the highest structure on the lowest way through all that DFT's search calculated, and may be no true saddle. D3's coefficients for W switch near these structures, by a step of about 0.13 eV for each such atom, so HSE06-D3(BJ)'s values are less sure.", "r²SCAN+rVV10": 1.15, "rev-vdW-DF2": 1.17, "optB88-vdW": 1.13, "HSE06-D3(BJ)": 1.05}, {"member": "RuO₄ [ruthenium tetroxide]", "note": "RuO₄ → RuO₄, which only trades O with the face, and is left with no bond to it. One of its bonds parts where no saddle was located, so its saddle is that of another stage. Its saddle is very loose, or another motion's. Its product is a neutral RuO₄ with no bond to the face, which could desorb. That wasn't calculated, so its rate isn't that of anything's staying, and leaves out any escape before that product falls back. D3's coefficients for W switch near these structures, by a step of about 0.13 eV for each such atom, so HSE06-D3(BJ)'s values are less sure.", "r²SCAN+rVV10": 1.18, "rev-vdW-DF2": 1.11, "optB88-vdW": 1.17, "HSE06-D3(BJ)": 1.26, "ωB97M-V": 1.46}]}]}